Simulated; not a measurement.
{"formula": "SrNbO3", "space_group": "Pm-3m", "property": "relaxed structure and formation energy", "method": {"name": "r²SCAN", "program": "dft", "known_error": "On oxides and halides in our tests, it missed measured formation enthalpies by 0.07 eV per atom and volumes by 1% on average. Its competing phases and elements may have used one too. Put on one zero, their energies agreed within 0.13 meV per atom in nine of ten, but about one magnetic run in fifty ended in another state."}, "notes": ["The hull is built from a list of measured and predicted phases of these elements, in the same method. Most of those were relaxed by a learned potential and then loosely by DFT, which in a few left the potential's cell as it was.", "In our tests the cohesive energies of 22 transition metals missed by 0.4 eV per atom on average, and a compound carries its elements' errors in proportion.", "The states at the Fermi level are averaged over about 0.1 eV.", "The formation energy is relative to fcc Sr (ferromagnetic in r²SCAN, unlike the real metal; the moments lower that metal by about 8 meV per Sr atom), bcc Nb and O₂ molecules."], "caution": "Some of these results are doubtful; see the notes after them.", "structure": {"cell": {"a": 4.038}, "sites": [["Sr", "1a", 0, 0, 0], ["Nb", "1b", 0.5, 0.5, 0.5], ["O", "3c", 0, 0.5, 0.5]], "relaxed_in": "r²SCAN", "before_relaxation": {"source": "a calculated one from the Materials Project", "space_group": "Pm-3m", "cell": {"a": 4.07}, "sites": [["Sr", "1a", 0, 0, 0], ["Nb", "1b", 0.5, 0.5, 0.5], ["O", "3c", 0, 0.5, 0.5]]}}, "values": {"formation_energy_eV_per_atom": -3.091, "energy_above_hull_meV_per_atom": 4, "cohesive_energy_eV_per_atom": 6.44, "band_gap_eV": 0.0, "states_at_fermi_level_per_eV_per_atom": 0.24, "unenhanced_sommerfeld_coefficient_mJ_per_K2_per_mol_of_atoms": 0.56, "density_g_per_cm3": 5.76, "volume_Å3_per_atom": 13.17, "magnetic_order": "none", "dimensions_of_bonding": 3, "is_polar": false, "nearest_neighbours_Å": {"Nb–O": 2.02, "Sr–O": 2.86}, "neighbours": {"Sr": "12 O at 2.86 Å [SrO₁₂ cuboctahedron]", "Nb": "6 O at 2.02 Å [NbO₆ octahedron]", "O": "2 Nb at 2.02 Å (180° apart) and 4 Sr at 2.86 Å"}, "shortest_distances_of_other_pairs_Å": {"Sr–Nb": 3.5}, "lowest_mixture_of_other_formulas": [{"formula": "Sr7Nb6O21", "space_group": "R-3", "share_of_atoms": 0.486, "formation_energy_eV_per_atom": -3.182, "structure_is_from": "the Materials Project"}, {"formula": "SrNb2O4", "space_group": "Pbcm", "share_of_atoms": 0.3, "formation_energy_eV_per_atom": -2.891, "structure_is_from": "the Materials Project"}, {"formula": "Sr4Nb2O9", "space_group": "P6_3/m", "share_of_atoms": 0.214, "formation_energy_eV_per_atom": -3.182, "structure_is_from": "the Materials Project"}], "energy_above_that_mixture_meV_per_atom": 4}, "measured": ["Measured at an unlisted temperature, in space group Pnma: a = 5.689 Å, b = 8.068 Å and c = 5.694 Å (Hannerz et al., Journal of Solid State Chemistry 147, 421, 1999; COD 1521114). The relaxed volume is 0.8% larger. The relaxed crystal is more symmetric than the measured one: its cell's shape differs by strains of up to 0.2%, and its atoms are displaced by up to 0.20 Å. The measured crystal has four times as many atoms in its primitive cell.", "Measured on SrNbO3 (Pnma): volume 13.07 Å³/atom (diffraction)."], "notes_on_the_results": {"notes": ["A learned potential took the relaxation's first steps, and DFT finished it. Its relaxation looked for no distortion of lower symmetry, except any that an order of spins or orbitals brings. A separate calculation of its harmonic phonons, in the same method, gave an imaginary mode. That may mean that the crystal would distort at 0 K, but in a metal or a magnet it can also be only an error of that calculation. These values are for the structure as given.", "Through its 12 O, Sr shares faces with 6 Sr and 8 Nb, and corners with 12 Sr. Through its 6 O, Nb shares faces with 8 Sr, and corners with 6 Nb (Nb–O–Nb 180°).", "Another structure of this formula, a measured one (COD 1521114) in space group Pnma, lies 4 meV per atom below the crystal, which counts as a tie, and has nearly the same volume.", "The relaxed crystal is itself among the listed phases, one from the Materials Project, and the Materials Project or the COD lists a sample in its space group.", "No lower state came from starting with parallel or opposed spins."]}, "run_times": {"relaxation_and_ground_state": ["r²SCAN single point, 12 runs: from 3 s (5 atoms, 250 k-points, light settings) to 10 s (10 atoms, 216 k-points, spin-polarised, light settings) on 4 vCPUs (AMD EPYC), summing to 62 s.", "r²SCAN relaxation (5 atoms, 9×9×9 k-mesh, 6 steps): 7 s on 4 vCPUs (AMD EPYC).", "r²SCAN single point with band energies (5 atoms, 686 k-points, bands at 140 k-points): 4 s on 4 vCPUs (AMD EPYC).", "Together these used 4.9 vCPU-minutes."]}}